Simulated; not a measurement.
{"fragment": "CH3CH2CH2CH3", "formula": "C4H10", "face": "Ir(211)", "about": "Part of a network of reactions for the thermal atomic layer deposition of Ir on itself. The slab was cut from the crystal at rev-vdW-DF2's lattice (a = 3.859 Å), and is 8.5 Å thick, with its lowest 50% of atoms held. It has (111) terraces three atoms wide, between (100) steps. In rev-vdW-DF2's tests of this slab with Cl, CO and an adatom, a finer k-mesh than the energies' moved an energy of adsorption by up to 0.008 eV (0.4%), a wider cell (where the site was the same) by 0.009 eV (0.5%), and more held layers by 0.02 eV (1.2%), where the percentages are of those energies' mean size.", "method": "Plane-wave PAW DFT. rev-vdW-DF2 made the structures and vibrations, from starts that learned potentials proposed, and r²SCAN+rVV10, optB88-vdW and RPBE are single points on those structures. optB88-vdW is close kin to rev-vdW-DF2, so their agreement shows little, and RPBE has no dispersion, so it binds large fragments too weakly. A star marks what is adsorbed. Each fragment is alone in its cell on a clean face, where a film that grows is crowded and rough. Energies are electronic, with no zero-point energy unless they say so. The slab is Ir72, with its lowest 36 atoms held, in a cell of 1.09 nm² by 25 Å, with a dipole correction. Its k-mesh is 2×2 shifted for structures and 3×3 shifted for energies, which are extrapolated from a Gaussian smearing of 0.2 eV. Each energy had a search for lower electronic states. rev-vdW-DF2's also tested for a magnet, and the other methods have spin only where it found one. Free molecules and solids were relaxed in rev-vdW-DF2 too, in cells and meshes of their own, and each method has one cutoff for them and the slab. Atoms count as bonded within 1.22 times the sum of their covalent radii plus 0.1 Å, and hollows of different stacking aren't told apart. Wavenumbers are with the slab held still, so by the reduced mass the stretch of a bond to one of its atoms is too low, by up to about half where that atom is much the lighter.", "search": "The learned potential PET-MAD relaxed 112 starts, which were made by docking it at random sites. It then tried 64 changes to the lowest. Another learned potential relaxed 144 more starts. DFT relaxed 5 of the proposed structures.", "known_errors": ["Against 9 binding energies of H, O and small molecules on Ru, Rh and Ir, derived from measurements, the mean absolute error was 0.33 eV (29% of the mean size) in rev-vdW-DF2, 0.49 (43%) in r²SCAN+rVV10, 0.33 (29%) in optB88-vdW and 0.29 (25%) in RPBE. In rev-vdW-DF2, all of them were too strong. RPBE's error is mostly that of NH₃ and two alkanes, which it binds too weakly or not at all. In rev-vdW-DF2, 7 differences between them of over 0.2 eV (0.61 on average) were 25% off, and 100% had the right sign. So rev-vdW-DF2 missed our pass mark (0.2 eV and 25%, with differences under 50% off and 85% right in sign). Trends between faces are barely tested. No measured case had a halogen, a precursor or a large ligand, or was on Mo or a compound.", "A random 75 early fragments were searched again, about three times as hard and from another seed. In rev-vdW-DF2 that found a state over 0.1 eV lower (3% of a mean formation energy) in 6 of them, by at most 0.8 eV. The larger ones among them had had about 50 to 65 starts on PET-MAD, where later ones have 112."], "adsorption_energy_eV": {"reaction": "CH3CH2CH2CH3(g) → CH3CH2CH2CH3*", "rev-vdW-DF2": -0.68, "r²SCAN+rVV10": -0.85, "optB88-vdW": -0.76, "RPBE": 0.25, "range": "1.10 eV, 173% of their mean size (0.17 eV without RPBE)", "signs": "differ, but only by RPBE's"}, "formation_energy_eV": {"reaction": "4 CH4(g) → CH3CH2CH2CH3* + 3 H2(g)", "rev-vdW-DF2": 1.27, "r²SCAN+rVV10": 1.36, "optB88-vdW": 1.2, "RPBE": 2.63, "range": "1.43 eV, 89% of their mean size (0.16 eV without RPBE)", "signs": "agree"}, "desorption": {"about": "Whole, by detailed balance with an ideal gas, assuming that every collision sticks with no barrier, on 15 sites a nm². It may react sooner. The adsorbate's atoms vibrate harmonically on a rigid slab, with imaginary modes and those under 50 cm⁻¹ raised to that, which understates the entropy of what is loosely bound.", "°C": [200, 300, 400], "rev-vdW-DF2_zero_point_change_on_adsorbing_eV": -0.08, "free_energy_of_adsorption_at_10_Pa_eV": {"rev-vdW-DF2": [0.4, 0.63, 0.86], "r²SCAN+rVV10": [0.23, 0.46, 0.69], "optB88-vdW": [0.33, 0.56, 0.79]}, "log10_rate_constant_per_s": {"rev-vdW-DF2": [8.3, 9.6, 10.4], "r²SCAN+rVV10": [6.5, 8.0, 9.1], "optB88-vdW": [7.5, 8.9, 9.8], "range": [1.8, 1.6, 1.3]}, "unbound_at_this_structure_or_too_weakly_bound_for_a_rate_in": ["RPBE"]}, "in_rev-vdW-DF2": {"bonded": "no bond to the slab", "bonds_to_the_slab_Å": "none, and the nearest contact is 2.03 Å", "own_bonds_Å": {"C1–C5": 1.52, "C5–C8": 1.52, "C8–H10": 1.15, "C8–C11": 1.52}, "bader_charge_e": 0.08, "bader_charges_e": {"C1": 0.02, "C5": 0.05, "C8": 0.04, "C11": 0.02}, "work_function_eV": {"clean": 5.53, "with_it": 4.88}, "largest_move_of_a_slab_atom_Å": 0.03, "wavenumbers_cm-1": "36 46 55 99 102 138 164 219 256 270 424 673 756 822 893 943 1004 1045 1105 1136 1155 1231 1261 1299 1303 1324 1351 1357 1403 1418 1425 1428 2361 2548 2872 2910 2916 2946 2972 2976 2992 3027", "poses_and_their_eV_above_it_on_the_structures_mesh": [["no bond to the slab", 0.0], ["no bond to the slab", 0.04], ["H to 1 Ir", 0.05], ["no bond to the slab", 0.08]], "structure_Å": "C1 0.00 0.00 2.78; H2 -0.39 -0.57 3.64; H3 -0.37 -0.54 1.85; H4 1.10 -0.08 2.75; C5 -0.48 1.44 2.75; H6 -0.05 1.97 1.89; H7 -0.10 1.96 3.65; C8 -2.00 1.58 2.72; H9 -2.47 0.98 3.51; H10 -2.36 1.10 1.74; C11 -2.49 3.02 2.74; H12 -3.59 3.08 2.64; H13 -2.05 3.60 1.92; H14 -2.21 3.51 3.69"}, "run_times": ["a search for a fragment's poses with the learned potential PET-MAD (86 atoms): 464 s on 16 vCPUs (AMD EPYC).", "relaxations with a learned potential, and not DFT (86 atoms): 22 s on one shared H100.", "rev-vdW-DF2 relaxation of a slab, 6 runs (72 to 86 atoms): 37 to 1,087 s each on 16 vCPUs (AMD EPYC, Intel Xeon).", "rev-vdW-DF2 single point on a slab, with a search for lower electronic states, 3 runs (72 to 86 atoms): 23 to 935 s each on 16 vCPUs (AMD EPYC, Intel Xeon).", "r²SCAN+rVV10 single point on a slab, with a search for lower electronic states, 2 runs (72 to 86 atoms): 120 to 274 s each on 16 vCPUs (AMD EPYC, Intel Xeon).", "optB88-vdW single point on a slab, with a search for lower electronic states, 2 runs (72 to 86 atoms): 48 to 58 s each on 16 vCPUs (AMD EPYC).", "RPBE single point on a slab, with a search for lower electronic states, 2 runs (72 to 86 atoms): 37 to 49 s each on 16 vCPUs (AMD EPYC).", "rev-vdW-DF2 force constants of an adsorbate by finite differences in the DFT code, 3 runs (86 atoms): 523 to 1,611 s each on 16 vCPUs (AMD EPYC, Intel Xeon)."]}